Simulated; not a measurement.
{"formula": "Ti2V3Fe", "space_group": "R-3m", "property": "vacancy", "of": {"defect": "Fe vacancy", "charge": 0}, "method": {"name": "r²SCAN supercell, relaxed in a fixed cell", "program": "dft", "known_error": "In 25 pure metals the vacancy's energy was 0.3 eV from the measured one on average and up to 1.1 eV off; no alloy or metallic compound was checked, and of magnetic compounds only two oxides, whose O vacancies were 0.3 and 0.9 eV too high."}, "notes": ["The remaining notes are on the crystal's structure and ground state.", "r²SCAN puts the magnetic metals Cr, Fe and Co too low in energy beside many of their compounds, so one that has been made can seem unstable, most of all where that element is among its competing phases."], "caution": "The crystal's structure or ground state is in some doubt; see the notes after the results.", "structure": {"cell": {"a": 5.029, "c": 11.535}, "sites": [["Ti", "6c", 0, 0, 0.3749], ["V", "9d", 0.5, 0, 0.5], ["Fe", "3a", 0, 0, 0]], "relaxed_in": "r²SCAN", "starting_structure": "a guess, made by putting other elements into another crystal's structure, and relaxing or resizing it with learned potentials"}, "values": {"formation_energy_with_its_atom_put_in_its_element_eV": null, "element_as": null, "change_of_net_moment_muB": null}, "ground_state": {"method": "r²SCAN", "program": "dft", "energy_above_hull_meV_per_atom": 10, "magnetic_order": "antiferromagnetic", "kind_of_order_is_decided_in_this_method": false}, "notes_on_the_results": {"notes": ["Its energy isn't settled. It changes the moments of atoms over 5.0 Å away by up to 0.5 μB, so the supercell has left the crystal's magnetic state. In a supercell of 48 atoms that repeats every 9.6 Å, the calculation gave 2.76 eV for the vacancy, against ferromagnetic bcc Fe (space group Im-3m). The cell's net moment changed by 2.75 μB. A lone vacancy's energy in this crystal may be very different, so nothing here counts as a value. A learned potential (PET-OMat) gave DFT its first guess.", "The remaining notes are on the crystal's structure and ground state.", "The magnetic order is undecided, since the lowest states are too close to rank with confidence. DFT often gives a metal weak moments that the real one lacks, so this one's may not be real."]}, "run_times": {"this_property": ["The learned potential PET-OMat, relaxations of a supercell with a vacancy (47 atoms, 1 defect position): 28 s on 16 vCPUs (AMD EPYC).", "r²SCAN relaxation in a fixed cell, 3 runs (3×3×3 k-mesh, spin-polarised): from 79 s (47 atoms, 6 steps) to 3.1 min (47 atoms, 8 steps) on 16 vCPUs (Intel Xeon), summing to 6.0 min.", "r²SCAN single point, 3 runs (spin-polarised): from 16 s (12 atoms, 864 k-points) to 6.4 min (47 atoms, 6×6×6 k-mesh) on 16 vCPUs, summing to 7.3 min.", "r²SCAN single point (12 atoms, 108 k-points, spin-polarised): 47 s on 4 vCPUs (Intel Xeon).", "Together these used 3.7 vCPU-hours.", "Its runs, timed or not, include those on the perfect crystal, but not any shared ones behind its element's energy."]}}